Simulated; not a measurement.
{"step": "BH* → B* + H*", "covered_by": "B*, 26 in the cell, or 23.2 a nm²", "face": "Mo(110)", "about": "Part of a network of reactions for the thermal atomic layer deposition of Mo on itself. The slab was cut from the crystal at rev-vdW-DF2's lattice (a = 3.149 Å), and is 6.7 Å thick, with its lowest 50% of atoms held. In rev-vdW-DF2's tests of this slab with Cl, CO and an adatom, a finer k-mesh than the energies' moved an energy of adsorption by up to 0.03 eV (1.5%), a wider cell (where the site was the same) by 0.02 eV (0.8%), and more held layers by 0.02 eV (0.9%), where the percentages are of those energies' mean size. ", "method": "Plane-wave PAW DFT in our DFT code. rev-vdW-DF2 made the structures and vibrations, from starts that learned potentials proposed, and r²SCAN+rVV10, optB88-vdW and RPBE are single points on those structures. optB88-vdW is close kin to rev-vdW-DF2, so their agreement shows little. RPBE has no dispersion, so it binds large fragments too weakly, to the slab and to each other. A star marks what is adsorbed. Energies are electronic, with no zero-point energy unless they say so. PET-MAD ran with D3 dispersion. The slab is Mo64, with its lowest 32 atoms held, in a cell of 1.12 nm² by 22.5 Å, with a dipole correction. Its k-mesh is 2×2 shifted for structures and 3×3 for energies, which are extrapolated from a Gaussian smearing of 0.2 eV. Each energy had a search for lower electronic states. rev-vdW-DF2's also tested for a magnet, and the other methods have spin only where it found one. In a bond or a structure the slab's atoms are marked (s) and the layer's (l), and z is from the slab's highest atom under the layer alone. Atoms count as bonded within 1.22 times the sum of their covalent radii plus 0.1 Å, and hollows of different stacking aren't told apart. Wavenumbers are with the slab held still, so by the reduced mass the stretch of a bond to one of its atoms is too low, by up to about half where that atom is much the lighter. The layer is held still too, so the stretch of a heavy atom's bond to one of its light atoms can be several times too low. The layer serves as the surface. Its atoms stay near their places in the lowest arrangement found in which all touch the slab, and none of the slab's moves by over about 1.8 Å. Each energy is taken against that layer alone. Whatever the equation names is added to the whole layer. Whether such a layer would form, or last at a process's temperature, isn't tested here. Each reactant and product is at its lowest found, in a cell of its own with the whole layer.", "the_layer_alone_in_rev-vdW-DF2": {"copies_by_their_bonds": {"B to 3 Mo": 22, "B to 4 Mo": 4}, "contacts_of_bonding_length_between_copies": {"B–B": 40}}, "search": "The learned potential PET-MAD began 18 scans and 40 guesses with the bonds half made, and refined the lowest. DFT tried 1 of its lowest paths, and a lower one may exist. Moves between sites are taken to be faster than the step.", "known_errors": ["Against 15 barriers of small molecules on Ru, Rh, Ir and NiAl, derived from measurements (three are those of functionals that match molecular beams, one of them RPBE), the mean absolute error was 0.41 eV (46% of the mean size) in rev-vdW-DF2, 0.50 (55%) in r²SCAN+rVV10, 0.35 (39%) in optB88-vdW and 0.16 (18%) in RPBE. On average rev-vdW-DF2 put the 7 from the gas 0.56 eV (77%) too low, the 5 splittings on the surface 0.29 eV (31%) too low and the 3 recombinations 0.28 eV (22%) too high. In rev-vdW-DF2, 29 differences between them of over 0.2 eV (0.87 on average) were 58% off, and 86% had the right sign. So rev-vdW-DF2 missed our pass mark (0.2 eV and 25%, with differences under 50% off and 85% right in sign). RPBE met it. Trends between faces are barely tested. No measured case had a halogen, a precursor or a large ligand, or was on Mo or a silicide.", "That check is of clean faces. Among spectators only two values were checked, water's binding among O on Ru and CO's barrier to burning among O on Rh (with 0.44 of a layer, against the measured 0.5), and the mean absolute error was 0.18 eV (20% of the mean size) in rev-vdW-DF2, 0.33 (37%) in r²SCAN+rVV10, 0.18 (21%) in optB88-vdW and 0.27 (30%) in RPBE. These are too few for a pass.", "A lower arrangement may exist. A fragment that is no step's reactant has seldom had such a start.", "Of 161 random states and tops on covered faces, a search twice as long from another seed found one lower by over 0.1 eV for 29 (18%), by 1.12 eV at most, and only a higher one for 25. It found one for 1 of the 2 that had none.", "In 14 random cases with no spin in the narrower cells, VASP's r²SCAN+rVV10 gave the saddles' heights over their two ends within 0.008 eV of this program's on average (1.0% of their mean size), and 0.04 eV at worst."], "outcome": "The top is a saddle that was converged on DFT's forces, with a negative curvature along its mode. DFT relaxations from its two sides gave the structures before and after it. Those could stop at 0.05 eV/Å, so either may be a shelf and no true minimum.", "top_above_the_reactants_eV": {"covered": {"rev-vdW-DF2": 0.07, "r²SCAN+rVV10": 0.15, "optB88-vdW": 0.12, "RPBE": 0.13, "range": "0.08 eV, 68% of their mean size (0.08 eV without RPBE)"}, "clean": {"rev-vdW-DF2": 0.42, "r²SCAN+rVV10": 0.39, "optB88-vdW": 0.47, "RPBE": 0.44}}, "top_above_the_products_eV": {"covered": {"rev-vdW-DF2": 0.54, "r²SCAN+rVV10": 0.71, "optB88-vdW": 0.52, "RPBE": 0.55, "range": "0.19 eV, 33% of their mean size (0.19 eV without RPBE)"}, "clean": {"rev-vdW-DF2": 0.43, "r²SCAN+rVV10": 0.47, "optB88-vdW": 0.46, "RPBE": 0.43}}, "reaction_energy_eV": {"covered": {"rev-vdW-DF2": -0.47, "r²SCAN+rVV10": -0.57, "optB88-vdW": -0.4, "RPBE": -0.41, "range": "0.17 eV, 37% of their mean size (0.17 eV without RPBE)", "signs": "agree"}, "clean": {"rev-vdW-DF2": -0.02, "r²SCAN+rVV10": -0.08, "optB88-vdW": 0.0, "RPBE": 0.01}}, "rise_of_the_top_from_the_clean_face_eV": {"rev-vdW-DF2": -0.77, "r²SCAN+rVV10": -0.61, "optB88-vdW": -0.7, "RPBE": -0.85, "range": "0.24 eV, 33% of their mean size (0.16 eV without RPBE)", "signs": "agree"}, "rates": {"about": "By transition-state theory, at kT/h over the highest in free energy of the top and the two sides, with no tunnelling, diffusion or count of equivalent paths. Where two fragments meet, a constant is per site, and is to be multiplied by both coverages. The adsorbate's atoms vibrate harmonically on a rigid slab, with imaginary modes and those under 50 cm⁻¹ raised to that, which understates the entropy of what is loosely bound. They leave out the layer's own vibrations and the entropy of its arrangements.", "°C": [200, 300, 400], "forward": {"rev-vdW-DF2_zero_point_change_to_the_top_eV": -0.07, "rev-vdW-DF2_prefactor_over_the_top_at_300_°C_per_s": "6.4e+12", "log10_rate_constant_per_s": {"rev-vdW-DF2": [12.8, 12.8, 12.8], "r²SCAN+rVV10": [11.9, 12.1, 12.2], "optB88-vdW": [12.2, 12.3, 12.4], "RPBE": [12.1, 12.2, 12.3], "range": [0.9, 0.7, 0.6], "range_without_RPBE": [0.9, 0.7, 0.6]}}, "backward": {"rev-vdW-DF2_zero_point_change_to_the_top_eV": -0.06, "rev-vdW-DF2_prefactor_over_the_top_at_300_°C_per_s": "9.8e+12", "log10_rate_constant_per_s": {"rev-vdW-DF2": [7.9, 8.8, 9.5], "r²SCAN+rVV10": [6.0, 7.2, 8.1], "optB88-vdW": [8.0, 8.9, 9.6], "RPBE": [7.7, 8.7, 9.4], "range": [2.0, 1.7, 1.5], "range_without_RPBE": [2.0, 1.7, 1.5]}}}, "in_rev-vdW-DF2": {"apart": {"BH*": "B to 6 B and 1 Mo", "B*": "B to 6 B and 1 Mo", "H*": "H to 1 B"}, "along_the_path": {"before": {"eV_against_the_top_on_the_structures_mesh": 0.0, "parting_B1–H2_Å": 1.41, "bonded": "B to 4 B and 3 Mo; H to 1 B"}, "top": {"eV_against_the_top_on_the_structures_mesh": 0.0, "parting_B1–H2_Å": 1.56, "bonded": "B to 4 B and 3 Mo; H to 1 B"}, "after": {"eV_against_the_top_on_the_structures_mesh": -0.37, "parting_B1–H2_Å": 2.54, "bonded": "B to 4 B and 3 Mo; H to 1 B"}}, "at_the_top": {"bonds_to_the_slab_Å": {"B1–B(l)": [1.81, 1.84, 1.84, 1.85], "B1–Mo(s)": [2.33, 2.46, 2.47], "H2–B(l)": [1.28]}, "bader_charge_e": -0.48, "bader_charges_e": {"B1": -0.07, "H2": -0.41}, "work_function_eV": {"the_layer_alone": 5.95, "with_it": 5.79}, "wavenumbers_cm-1": "367i 453 488 625 699 2022", "structure_Å": "B1 0.00 0.00 1.42; H2 -0.81 0.57 2.63; Mo(s) -1.86 -0.61 -0.08; Mo(s) 0.74 -0.53 -0.72; Mo(s) -0.04 1.96 -0.08; B(l) 1.51 -1.07 1.42; B(l) 1.65 0.76 1.12; B(l) -0.17 -1.80 1.12; B(l) -1.47 1.04 1.63"}}, "notes": ["The equation's B* is a further atom on the whole layer, which is often bound more weakly than the layer's own, and its coverage isn't the layer's."], "run_times": ["a search for a fragment's layers with the learned potential PET-MAD (90 atoms): 1,291 s on 16 vCPUs (AMD EPYC).", "anneals by molecular dynamics, and relaxations with a learned potential, and not DFT (90 atoms): 108 s on one shared H100.", "relaxations with a learned potential, and not DFT (90 atoms): 1 s on one shared H100.", "rev-vdW-DF2 relaxation of a slab in our DFT code, 5 runs (90 atoms): 45 to 84 s each on 16 vCPUs (AMD EPYC).", "rev-vdW-DF2 single point on a slab in our DFT code, with a search for lower electronic states, 3 runs (90 to 92 atoms): 88 to 1,017 s each on 16 vCPUs (AMD EPYC, Intel Xeon).", "a search for a fragment's poses with the learned potential PET-MAD (92 atoms): 168 s on 16 vCPUs (Intel Xeon).", "a search for a step's saddles with the learned potential PET-MAD (92 atoms): 1,137 s on 16 vCPUs (Intel Xeon).", "rev-vdW-DF2 search for a saddle and its ends in our DFT code, with the learned potential PET-MAD choosing the steps (92 atoms): 304 s on 16 vCPUs (AMD EPYC).", "r²SCAN+rVV10 single point on a slab in our DFT code, with a search for lower electronic states, 2 runs (90 to 92 atoms): 121 to 150 s each on 16 vCPUs (AMD EPYC).", "optB88-vdW single point on a slab in our DFT code, with a search for lower electronic states, 2 runs (90 to 92 atoms): 36 to 63 s each on 16 vCPUs (AMD EPYC).", "RPBE single point on a slab in our DFT code, with a search for lower electronic states, 2 runs (90 to 92 atoms): 41 to 55 s each on 16 vCPUs (AMD EPYC, Intel Xeon).", "rev-vdW-DF2 force constants of an adsorbate by finite differences in our DFT code (92 atoms): 581 s on 16 vCPUs (Intel Xeon)."]}